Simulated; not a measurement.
{"property": "capture of carriers at a defect's level", "host": "germanium", "formula": "Ge", "space_group": "Fd-3m", "defect": "a vacancy of Ge", "symbol": "v_Ge", "level": "(-1/-2)", "series": ["Capture at the levels of v_Ge in germanium", "Capture at the (-1/-2) level of v_Ge in germanium, alone and with a neighbouring defect", "Capture at the (-1/-2) level of defects on a site of Ge in germanium", "Capture at the (-1/-2) level of a vacancy on a group-IV site, in several hosts"], "method": "Every value is calculated by DFT, and not measured, in our plane-wave PAW DFT code. Each is under its method's name: the screened hybrid HSE06; DD-r²SCAN, which is r²SCAN with a share of 1/ε∞ = 0.065 of unscreened exact exchange; the middle-range hybrid HISS; or plain r²SCAN, whose gap is too narrow. The cell has 216 sites, on the measured lattice (at 298 K, doi:10.1107/S0021889875010965), with a shifted 2×2×2 k-mesh and smooth cutoffs centred on 360 eV (HSE06 and HISS) and 390 eV (DD-r²SCAN and r²SCAN). The defect's runs and the band edges take large frozen cores for Ge. Each charge's start came from a search of many sites, shapes and spins in r²SCAN and HSE06, on an earlier build. HSE06 relaxed those starts. To find two states that a downhill path joins, one charge's structure is then given the other charge and relaxed. Each method relaxed both states at those spins, and followed each along the line through the minima, with closed shells kept unpolarised. Lower electronic states were searched for at both minima's structures, and not at the other points. The points take a looser SCF tolerance than the default, which moved a test's energy by under 0.2 meV. Where the carrier leaves its orbital on the defect, the difference of the two curves is extended as a straight line. Levels have Kumagai and Oba's correction (Phys. Rev. B 89, 195205), and count from that method's own band edges. Cross-sections follow Alkauskas, Yan and Van de Walle (Phys. Rev. B 90, 075202), on each method's anharmonic curves. All take HSE06's electron–phonon coupling with the bands within 26 meV of the edge, uncorrected for the cell's charge, and a point charge's Sommerfeld factor at HSE06's harmonic mean mass. That analysis is by our own code. There is no spin–orbit coupling, dispersion term, vibrational entropy or narrowing of the gap by vibrations.", "lab_check": {"result": "This kind missed most of the marks that were set before it was compared with measurements. Only its levels passed. The figures are HSE06's, mostly for Si, Ge and GaN, and no gate oxide or silicon nitride was checked.", "levels": "Passed in HSE06 and DD-r²SCAN, and missed in the other two. 55 of 57 were found, and missed by 0.13 eV on average (10% of the gap), and by up to 0.67. DD-r²SCAN's missed by 0.13, HISS's by 0.18 and r²SCAN's by 0.28. Differences within a host missed by 0.14 eV, which is 90% of their mean size, though those over 0.2 eV had the right sign in 93% of pairs. The only three in oxides (Ga₂O₃ and ZnO) were all about 0.4 eV too shallow (34 to 71% of their depth). HSE06's gaps of GaN and AlN are 8% too narrow, and the other hybrids' 5 to 16% too wide. Oxides' gaps may be further off.", "relaxation_energies": "Missed. 20 were too large by 0.17 eV on average (53% of the measured mean), as an offset and not a factor, and the other hybrids' were larger still. In GaN about 0.07 eV of that comes from how the measured ones are defined. Changes within a host were good to 28%, and those over 0.1 eV had the right sign in 96% of pairs. Ten phonon energies were 37% too low, largely as they leave out the ions beyond the cell.", "light": "Missed. All 16 energies were too low, by 0.45 eV on average (17%; DD-r²SCAN's missed by 12% and HISS's by 11%) and by up to 1.3 in ZnO, though changes over 0.2 eV within a host all had the right sign. Ten widths in GaN were within 11% on average, but their order was unreliable.", "cross_sections": "Missed badly. 30 of 44 got a value. The 16 that release under three times their relaxation energy were off by a median factor of 10, and by up to 10⁵. The other 14 were off by a median factor of about 6,000, and by up to 10¹⁰ or more, nearly all too low, as were all 7 at attractive centres.", "barriers": "Missed. The cross-sections' own had a value for only 11, which missed by 0.02 eV on average, or as much as their size. Of the 16 classical barriers on the curves, 8 were under 0.1 eV, and the rest were 0.12 to 2.3 eV. So a high barrier or a small cross-section here doesn't show that the real capture is slow."}, "known_error": "A random sample, of 69 levels of 25 defects, was repeated in HSE06 in a cell about twice as large, at one k-point. In gaps over 2 eV the levels moved by 0.3% of the gap on average, the relaxation energies by 1.5% of their mean and the barriers by 5% of theirs. In narrower gaps those were 1.3%, 7% and 27%, the last mostly in a few cases. Cross-sections typically moved under twofold, but at worst by over 10⁵ (in Ge). By the later, fuller set of those repeats, about one in nine distances between the minima, and one in seven Huang–Rhys factors, moved by 10% or more. Searching 26 crossings in all coordinates changed their barriers by about 20% of their mean, and lowered 5 by over 0.1 eV. In a small cell, VASP's HSE06 repeated 172 sums of the two relaxation energies to 0.3% of their mean in the wider gaps, and to 0.5% in the narrower. In one more it ended in another electronic state, and was 55% higher. A barrier that rests on an extended curve is rough. Searching 61 defects again, with three times the random moves, found a lower state at 7 of their 183 stable charges (4%).", "definitions": "Q is the mass-weighted distance along the straight line from the higher charge's minimum (x = 0) to the lower's (x = 1). A charge's relaxation energy is its energy at the other's structure above its own minimum. Its phonon energy is from the cell's curvature along Q about that minimum, and its Huang–Rhys factor counts the phonons in its relaxation. A barrier on the curves is the least classical energy at which the two states meet, with the carrier at its band's edge. Tunnelling or a crossing off the line can make a real activation energy far lower, and a repulsive centre's field adds to it. Marcus's is (released − λ)²/4λ, for the mean relaxation energy λ, where the two are within twofold. A capture is inverted if it releases more than the final charge's relaxation energy. Light's energies are vertical ones, between the level and that band's edge. They're given where they lie in the gap and both charges keep the carrier on the defect, and don't show that it glows. A width is at half height, for a Gaussian. It takes one vibration along the line for all those in the cell, and so is narrower than they would give wherever soft and stiff ones both take part. A cross-section is for direct capture by many phonons alone, into one final structure, and is the coefficient over √(3kT/m), with the density-of-states mass. It leaves out capture through excited or hydrogen-like states, other vibrations, Auger capture and light, so a real one can be far larger. The carrier is taken to be in its band, though many oxides trap holes by themselves. A host's atom between the sites, with an empty site beside it, has sometimes just swung aside by about 1 Å, with its bonds whole. A small v is a vacancy.", "notes_with_values_in_HSE06_unless_they_name_another_method": ["Some of these results are doubtful; see the notes after them."], "band_gap_eV": {"HSE06": 0.79, "DD-r²SCAN": 0.7, "HISS": 1.06, "r²SCAN": 0.45}, "level_above_valence_band_eV": {"HSE06": 0.33, "DD-r²SCAN": 0.34, "HISS": 0.59}, "distance_between_the_minima_u½Å": {"HSE06": 1.1, "DD-r²SCAN": 2.3, "HISS": 2.91}, "longest_move_of_an_atom_Å": {"HSE06": 0.04, "DD-r²SCAN": 0.09, "HISS": 0.27}, "states": [{"charge": -1, "net_spin_μB": 1, "structure_in_HSE06": "A 4-fold site of Ge is empty.", "relaxation_energy_eV": {"HSE06": 0.02, "DD-r²SCAN": 0.03, "HISS": 0.11}, "phonon_energy_meV": {"HSE06": 12, "DD-r²SCAN": 9, "HISS": 11}, "Huang_Rhys_factor": {"HSE06": 1.7, "DD-r²SCAN": 3.3, "HISS": 10.0}}, {"charge": -2, "net_spin_μB": 2, "structure_in_HSE06": "A 4-fold site of Ge is empty.", "relaxation_energy_eV": {"HSE06": 0.02, "DD-r²SCAN": 0.04}, "phonon_energy_meV": {"HSE06": 12, "DD-r²SCAN": 7, "HISS": 12}, "Huang_Rhys_factor": {"HSE06": 1.8, "DD-r²SCAN": 6.1, "HISS": 11.0}}], "electron_capture": {"reaction": "v_Ge(-1) + e⁻ → v_Ge(-2)", "centre": "repulsive", "energy_released_eV": {"HSE06": 0.46, "DD-r²SCAN": 0.36, "HISS": 0.48}, "barrier_rests_on_an_extended_curve_in": "DD-r²SCAN and HISS", "barrier_on_the_curves_eV": {"HSE06": 1.06, "DD-r²SCAN": "0.9 to over 2.5, by where the extension begins", "HISS": "0.1 to 0.3, by whether the extension is straight or follows the carrier's eigenvalue, whose 0.1 is usually the nearer"}, "Marcus's_barrier_eV": {"HSE06": 2.2, "DD-r²SCAN": 0.81, "HISS": 0.27}, "emitted_light_eV": {"HSE06": 0.43, "DD-r²SCAN": 0.33, "HISS": 0.35}, "its_width_at_0_K_eV": {"HSE06": 0.04, "DD-r²SCAN": 0.04}, "absorbed_light_that_frees_the_carrier_eV": {"HSE06": 0.48, "DD-r²SCAN": 0.39, "HISS": 0.59}, "doubts_on_the_cross_section": "In HSE06 the capture releases over three times its relaxation energy, where one vibration gives far too little, and other routes usually take over. The coupling is that of one of several orbitals of nearly the same energy, so the carrier's own may differ.", "direct_multiphonon_cross_section_at_300_K_cm²": {"HSE06": "under 1e-24"}, "in_HSE06": {"coupling_eV_per_u½Å": 0.0039, "coupling_taken_at": "v_Ge(-2)", "Sommerfeld_factor_at_300_K": 0.17}}, "hole_capture": {"reaction": "v_Ge(-2) + h⁺ → v_Ge(-1)", "centre": "attractive", "energy_released_eV": {"HSE06": 0.33, "DD-r²SCAN": 0.34, "HISS": 0.59}, "barrier_rests_on_an_extended_curve_in": "HSE06, DD-r²SCAN and HISS", "barrier_on_the_curves_eV": {"HSE06": 1.37, "DD-r²SCAN": "0.8 to over 2.5, by where the extension begins", "HISS": 0.61}, "Marcus's_barrier_eV": {"HSE06": 1.13, "DD-r²SCAN": 0.68, "HISS": 0.47}, "emitted_light_eV": {"HSE06": 0.31, "DD-r²SCAN": 0.31, "HISS": 0.47}, "its_width_at_0_K_eV": {"HSE06": 0.04, "HISS": 0.08}, "absorbed_light_that_frees_the_carrier_eV": {"HSE06": 0.36, "DD-r²SCAN": 0.38, "HISS": 0.71}, "no_cross_section": "No usable electron–phonon coupling was obtained."}, "agreement_between_methods": {"the_level_lies": {"in the gap's lower half": "HSE06 and DD-r²SCAN", "in the gap's upper half": "HISS"}, "the_electron's_capture_is": {"inverted": "HSE06, DD-r²SCAN and HISS"}, "the_hole's_capture_is": {"inverted": "HSE06, DD-r²SCAN and HISS"}, "range_of_λ_among_the_hybrids_as_percent_of_its_mean": 166}, "atoms_in_HSE06": {"orbital_that_takes_the_carrier": "By Löwdin's projections at x = 0.5 and one k-point, which can make like atoms differ, it has 19% on Ge3 (mostly p) and 6% on Ge2 (mostly p), and 24% on the half of the atoms that is furthest from the defect.", "bonds_and_near_distances_that_change_most_Å_from_-1_to_-2": ["Ge1–Ge4 3.330 → 3.278", "Ge2–Ge4 3.323 → 3.277", "Ge1–Ge2 3.314 → 3.275", "Ge10–Ge6 2.484 → 2.469", "Ge1–Ge5 2.525 → 2.511", "Ge8–Ge12 2.483 → 2.469", "Ge11–Ge5 2.480 → 2.469", "Ge7–Ge2 2.522 → 2.511", "Ge9–Ge13 2.479 → 2.469"], "shortest_distances_between_a_vacancy's_neighbours_Å": ["Ge–Ge 3.27 → 3.27 (4.00 in the perfect crystal)", "Ge–Ge 3.29 → 3.28 (4.00 in the perfect crystal)", "Ge–Ge 3.31 → 3.28 (4.00 in the perfect crystal)", "Ge–Ge 3.31 → 3.28 (4.00 in the perfect crystal)", "Ge–Ge 3.32 → 3.28 (4.00 in the perfect crystal)", "Ge–Ge 3.33 → 3.28 (4.00 in the perfect crystal)"], "columns": "atom | place at x = 0, in Å from the defect's middle | move to x = 1, in Å | moments at x = 0 and 1, in μB", "nearest_atoms": ["Ge1 | 1.14 -1.16 1.20 | 0.01 0.00 -0.04 | 0.09 0.16", "Ge2 | -1.19 -1.16 -1.15 | 0.03 0.00 -0.01 | 0.10 0.16", "Ge3 | -1.17 1.15 1.18 | 0.01 0.01 -0.02 | 0.01 0.16", "Ge4 | 1.16 1.19 -1.17 | 0.00 -0.03 0.01 | 0.14 0.16", "Ge5 | 2.74 -2.74 0.04 | 0.01 -0.01 0.01 | 0.01 0.04", "Ge6 | -2.74 2.74 0.01 | -0.01 0.01 0.03 | 0.01 0.04", "Ge7 | -0.04 -2.74 -2.74 | -0.01 -0.01 -0.01 | 0.01 0.04", "Ge8 | -0.01 2.74 2.75 | -0.03 0.01 0.00 | 0.01 0.04", "Ge9 | -2.75 0.01 2.76 | 0.00 0.03 -0.01 | 0.01 0.04", "Ge10 | -4.20 4.20 1.40 | -0.01 0.01 0.00 | 0.00 0.02", "Ge11 | 4.20 -4.20 1.41 | 0.01 -0.01 -0.01 | 0.01 0.02", "Ge12 | -1.40 4.20 4.20 | 0.00 0.01 0.01 | 0.00 0.02", "Ge13 | -4.21 1.40 4.21 | 0.00 0.00 0.00 | 0.00 0.02"]}, "curves_in_HSE06": {"columns": "x | Q in u½Å | the cell's energy in eV above its own minimum, of v_Ge(-1) | of v_Ge(-2). Brackets mark a point that the curve leaves out, as one charge's electrons are changing their state there or before it, and a dash one that wasn't obtained.", "points": ["-11.20 | -12.32 | 2.603 | (3.279)", "-8.42 | -9.26 | 1.426 | 1.964", "-5.54 | -6.10 | 0.602 | 0.929", "-2.62 | -2.88 | 0.138 | 0.282", "0.00 | 0.00 | 0.000 | 0.023", "0.25 | 0.28 | 0.001 | 0.013", "0.50 | 0.55 | 0.005 | 0.006", "0.75 | 0.83 | 0.012 | 0.001", "1.00 | 1.10 | 0.020 | 0.000", "3.49 | 3.83 | (0.158) | 0.136", "6.24 | 6.86 | – | 0.602", "8.93 | 9.82 | – | 1.424", "11.55 | 12.71 | – | 2.609"]}, "repeats": {"HSE06_in_64_sites_at_one_k_point": "It gave no curves.", "HSE06_in_440_sites_at_one_k_point": {"level_above_valence_band_eV": 0.39, "distance_u½Å": 3.15, "relaxation_energies_eV": [0.07, 0.09], "barriers_eV": {"electron": 0.22}, "cross_sections_at_300_K_cm²": {"electron": 3e-19, "hole": 1e-18}}, "electron's_barrier_in_HSE06_by_a_search_in_all_coordinates_eV": "It gave no result.", "hole's_barrier_in_HSE06_by_a_search_in_all_coordinates_eV": "It gave no result."}, "host_crystal": {"primitive_cell_Å": ["0.0000 2.8289 -2.8289", "-2.8285 -2.8288 0.0000", "0.0000 2.8289 2.8289"], "supercell_matrix": [[3, 6, 3], [3, 0, 3], [3, 0, -3]], "nearest_image_Å": 17, "means_over_directions_in_HSE06": {"optical_permittivity": 15.36, "static_permittivity": 15.4}, "masses_of_one_band_and_valley_in_HSE06": {"electron": {"density_of_states": 0.21, "harmonic_mean": 0.12}, "hole": {"density_of_states": 0.39, "harmonic_mean": 0.077}}}, "notes_on_the_results": {"notes_with_values_in_HSE06_unless_they_name_another_method": ["This v_Ge(-1) lies 0.03 eV above the lowest that was found at that charge. The level between the two charges' lowest states is at 0.36 eV from the valence band's edge.", "In the search for starts v_Ge(-1) had another spin within 0.1 eV, so its spin is undecided.", "v_Ge(-2) has parallel spins that are shared among several atoms, which a hybrid's single determinant may favour too much.", "In the search for starts v_Ge(-2) had another spin within 0.1 eV, so its spin is undecided.", "In HSE06 v_Ge(-1) has a partly filled level, so its values are less sure.", "In HSE06 part of the carrier's orbital lies far from the defect's middle, so its values may depend on the cell's size.", "In DD-r²SCAN the range of the electron's barrier includes an extension from a point at which two orbitals seem to mix, which tends to be too high.", "In DD-r²SCAN the range of the hole's barrier includes an extension from a point at which two orbitals seem to mix, which tends to be too high.", "In DD-r²SCAN the carrier changes its orbital on the defect between the minima. The curves keep to one orbital, so barriers beyond that change are less sure.", "In DD-r²SCAN the carrier's orbital reaches across much of the cell, so its values may depend on the cell's size.", "In HISS an atom ended over 0.25 Å from its start, so the values are for another structure than HSE06's.", "In HISS v_Ge(-2) changes its electronic state on the way to the conduction band, probably as its remaining hole hops to the carrier's atom. Its curve is extended from before that change.", "In r²SCAN a carrier spread over the cell on relaxing, so there are no values."]}, "run_times": ["HSE06 relaxation and search for lower electronic states in our DFT code, 3 runs (215 atoms): 45 to 51 s each on one H200.", "HSE06 in our DFT code: both charges' relaxations, the points of both curves, and the searches for lower electronic states, 3 runs (63 to 439 atoms): 72 to 1,228 s each on one H200.", "HSE06 relaxation of the perfect supercell, and band edges in the primitive cell, in our DFT code (216 atoms): 15 s on one H100.", "HSE06 electron–phonon couplings with the band edges in our DFT code, 2 runs (215 to 439 atoms): 338 to 1,109 s each on one H200.", "DD-r²SCAN in our DFT code: both charges' relaxations, the points of both curves, and the searches for lower electronic states (215 atoms): 834 s on one H200.", "DD-r²SCAN relaxation of the perfect supercell, and band edges in the primitive cell, in our DFT code (216 atoms): 21 s on one H200.", "HISS in our DFT code: both charges' relaxations, the points of both curves, and the searches for lower electronic states (215 atoms): 581 s on one H200.", "HISS relaxation of the perfect supercell, and band edges in the primitive cell, in our DFT code (216 atoms): 36 s on one H200.", "r²SCAN in our DFT code: both charges' relaxations, the points of both curves, and the searches for lower electronic states (215 atoms): 2,236 s on 32 vCPUs (AMD EPYC).", "r²SCAN relaxation of the perfect supercell, and band edges in the primitive cell, in our DFT code (216 atoms): 46 s on 32 vCPUs (AMD EPYC).", "HSE06 relaxation of the perfect supercell, and band edges in the primitive cell, in our DFT code, 2 runs (64 to 440 atoms): 11 to 20 s each on one H200.", "HSE06 search for the two states' crossing in all coordinates, in our DFT code, 2 runs (215 atoms): 991 to 1,650 s each on one H200."]}